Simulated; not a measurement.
{"property": "capture of carriers at a defect's level", "host": "monoclinic HfO₂", "formula": "HfO2", "space_group": "P2_1/c", "defect": "Zr on a site of Hf next to an interstitial F", "symbol": "Zr_Hf–F_i", "level": "(0/-1)", "method": "Every value is calculated by DFT, and not measured, in our plane-wave PAW DFT code. Each is under its method's name: the screened hybrid HSE06; DD-r²SCAN, which is r²SCAN with a share of 1/ε∞ = 0.22 of unscreened exact exchange; the middle-range hybrid HISS; or plain r²SCAN, whose gap is too narrow. The cell has 144 sites, on r²SCAN's lattice, with one mean-value k-point and smooth cutoffs centred on 510 eV (HSE06 and HISS) and 570 eV (DD-r²SCAN and r²SCAN). Each charge's start came from a search of many sites, shapes and spins in r²SCAN and HSE06, on an earlier build. HSE06 relaxed those starts. To find two states that a downhill path joins, one charge's structure is then given the other charge and relaxed. Each method relaxed both states at those spins, and followed each along the line through the minima, with closed shells kept unpolarised. Lower electronic states were searched for at both minima's structures, and not at the other points. The points take a looser SCF tolerance than the default, which moved a test's energy by under 0.2 meV. Where the carrier leaves its orbital on the defect, the difference of the two curves is extended as a straight line. Levels have Kumagai and Oba's correction (Phys. Rev. B 89, 195205), and count from that method's own band edges. The ions beyond the cell are added, as a second vibration that a point charge displaces, to the relaxation energies, Huang–Rhys factors, light, barriers and cross-sections. Cross-sections follow Alkauskas, Yan and Van de Walle (Phys. Rev. B 90, 075202), on each method's anharmonic curves. All take HSE06's electron–phonon coupling with the bands within 26 meV of the edge, uncorrected for the cell's charge, and a point charge's Sommerfeld factor at HSE06's harmonic mean mass. That analysis is by our own code. There is no spin–orbit coupling, dispersion term, vibrational entropy or narrowing of the gap by vibrations.", "lab_check": {"result": "This kind missed most of the marks that were set before it was compared with measurements. Only its levels passed. The figures are HSE06's, mostly for Si, Ge and GaN, and no gate oxide or silicon nitride was checked.", "levels": "Passed in HSE06 and DD-r²SCAN, and missed in the other two. 55 of 57 were found, and missed by 0.13 eV on average (10% of the gap), and by up to 0.67. DD-r²SCAN's missed by 0.13, HISS's by 0.18 and r²SCAN's by 0.28. Differences within a host missed by 0.14 eV, which is 90% of their mean size, though those over 0.2 eV had the right sign in 93% of pairs. The only three in oxides (Ga₂O₃ and ZnO) were all about 0.4 eV too shallow (34 to 71% of their depth). HSE06's gaps of GaN and AlN are 8% too narrow, and the other hybrids' 5 to 16% too wide. Oxides' gaps may be further off.", "relaxation_energies": "Missed. 20 were too large by 0.17 eV on average (53% of the measured mean), as an offset and not a factor, and the other hybrids' were larger still. In GaN about 0.07 eV of that comes from how the measured ones are defined. Changes within a host were good to 28%, and those over 0.1 eV had the right sign in 96% of pairs. Ten phonon energies were 37% too low, largely as they leave out the ions beyond the cell.", "light": "Missed. All 16 energies were too low, by 0.45 eV on average (17%; DD-r²SCAN's missed by 12% and HISS's by 11%) and by up to 1.3 in ZnO, though changes over 0.2 eV within a host all had the right sign. Ten widths in GaN were within 11% on average, but their order was unreliable.", "cross_sections": "Missed badly. 30 of 44 got a value. The 16 that release under three times their relaxation energy were off by a median factor of 10, and by up to 10⁵. The other 14 were off by a median factor of about 6,000, and by up to 10¹⁰ or more, nearly all too low, as were all 7 at attractive centres.", "barriers": "Missed. The cross-sections' own had a value for only 11, which missed by 0.02 eV on average, or as much as their size. Of the 16 classical barriers on the curves, 8 were under 0.1 eV, and the rest were 0.12 to 2.3 eV. So a high barrier or a small cross-section here doesn't show that the real capture is slow."}, "known_error": "A random sample, of 69 levels of 25 defects, was repeated in HSE06 in a cell about twice as large, at one k-point. In gaps over 2 eV the levels moved by 0.3% of the gap on average, the relaxation energies by 1.5% of their mean and the barriers by 5% of theirs. In narrower gaps those were 1.3%, 7% and 27%, the last mostly in a few cases. Cross-sections typically moved under twofold, but at worst by over 10⁵ (in Ge). By the later, fuller set of those repeats, about one in nine distances between the minima, and one in seven Huang–Rhys factors, moved by 10% or more. Searching 26 crossings in all coordinates changed their barriers by about 20% of their mean, and lowered 5 by over 0.1 eV. In a small cell, VASP's HSE06 repeated 172 sums of the two relaxation energies to 0.3% of their mean in the wider gaps, and to 0.5% in the narrower. In one more it ended in another electronic state, and was 55% higher. A barrier that rests on an extended curve is rough. Searching 61 defects again, with three times the random moves, found a lower state at 7 of their 183 stable charges (4%).", "definitions": "Q is the mass-weighted distance along the straight line from the higher charge's minimum (x = 0) to the lower's (x = 1). A charge's relaxation energy is its energy at the other's structure above its own minimum. Its phonon energy is from the cell's curvature along Q about that minimum, and its Huang–Rhys factor counts the phonons in its relaxation. A barrier on the curves is the least classical energy at which the two states meet, with the carrier at its band's edge. Tunnelling or a crossing off the line can make a real activation energy far lower, and a repulsive centre's field adds to it. Marcus's is (released − λ)²/4λ, for the mean relaxation energy λ, where the two are within twofold. A capture is inverted if it releases more than the final charge's relaxation energy. Light's energies are vertical ones, between the level and that band's edge. They're given where they lie in the gap and both charges keep the carrier on the defect, and don't show that it glows. A width is at half height, for a Gaussian. It takes one vibration along the line for all those in the cell, and so is narrower than they would give wherever soft and stiff ones both take part. A cross-section is for direct capture by many phonons alone, into one final structure, and is the coefficient over √(3kT/m), with the density-of-states mass. It leaves out capture through excited or hydrogen-like states, other vibrations, Auger capture and light, so a real one can be far larger. The carrier is taken to be in its band, though many oxides trap holes by themselves. A host's atom between the sites, with an empty site beside it, has sometimes just swung aside by about 1 Å, with its bonds whole. A small v is a vacancy.", "notes_with_values_in_HSE06_unless_they_name_another_method": ["In this host HSE06 traps a hole with no defect, about 0.11 eV from its band's edge. So a defect binds one only by as much as its level is deeper than that.", "Some of these results are doubtful; see the notes after them."], "band_gap_eV": {"HSE06": 5.72, "DD-r²SCAN": 6.58, "HISS": 6.58, "r²SCAN": 4.59}, "level_above_valence_band_eV": {"HSE06": 1.21, "DD-r²SCAN": 1.69, "HISS": 1.73, "r²SCAN": 0.57}, "distance_between_the_minima_u½Å": {"HSE06": 3.27, "DD-r²SCAN": 3.34, "HISS": 3.38, "r²SCAN": 3.09}, "longest_move_of_an_atom_Å": {"HSE06": 0.26, "DD-r²SCAN": 0.26, "HISS": 0.26, "r²SCAN": 0.24}, "part_of_each_relaxation_energy_from_ions_beyond_the_cell_eV": 0.28, "states": [{"charge": 0, "net_spin_μB": 1, "structure_in_HSE06": "One Zr lies on a 7-fold site of Hf, with 7 O at 2.05 to 2.30 Å and 1 F at 2.42 Å. One F lies between the sites, with 5 O at 2.08 to 2.56 Å, 2 Hf at 2.24 to 2.38 Å and 1 Zr at 2.42 Å. Those two atoms are 2.42 Å apart.", "relaxation_is_a_rough_one_from_an_extended_curve_in": "HSE06 and r²SCAN", "relaxation_energy_eV": {"HSE06": 1.39, "DD-r²SCAN": 1.46, "HISS": 1.59, "r²SCAN": 1.19}, "phonon_energy_meV": {"HSE06": 30, "DD-r²SCAN": 31, "HISS": 32, "r²SCAN": 29}, "Huang_Rhys_factor": {"HSE06": 40.0, "DD-r²SCAN": 42.0, "HISS": 45.0, "r²SCAN": 35.0}}, {"charge": -1, "net_spin_μB": 0, "structure_in_HSE06": "One Zr lies on a 7-fold site of Hf, with 7 O at 2.06 to 2.35 Å and 1 F at 2.43 Å. One F lies between the sites, with 2 Hf at 2.15 to 2.29 Å, 6 O at 2.25 to 2.58 Å and 1 Zr at 2.43 Å. Those two atoms are 2.43 Å apart.", "relaxation_energy_eV": {"HSE06": 1.67, "DD-r²SCAN": 1.72, "HISS": 1.79, "r²SCAN": 1.5}, "phonon_energy_meV": {"HSE06": 34, "DD-r²SCAN": 34, "HISS": 34, "r²SCAN": 33}, "Huang_Rhys_factor": {"HSE06": 44.0, "DD-r²SCAN": 46.0, "HISS": 48.0, "r²SCAN": 40.0}}], "electron_capture": {"reaction": "Zr_Hf–F_i(0) + e⁻ → Zr_Hf–F_i(-1)", "centre": "neutral", "energy_released_eV": {"HSE06": 4.51, "DD-r²SCAN": 4.89, "HISS": 4.85, "r²SCAN": 4.02}, "Marcus's_barrier_eV": {"HSE06": 1.45, "DD-r²SCAN": 1.7, "HISS": 1.47, "r²SCAN": 1.33}, "emitted_light_eV": {"HSE06": 2.84, "DD-r²SCAN": 3.16, "HISS": 3.06, "r²SCAN": 2.52}, "its_width_at_0_K_eV": {"HSE06": 0.63, "DD-r²SCAN": 0.63, "HISS": 0.64, "r²SCAN": 0.61}, "absorbed_light_that_frees_the_carrier_eV": {"DD-r²SCAN": 6.35, "HISS": 6.44}, "direct_multiphonon_cross_section_at_300_K_cm²": {"HSE06": "under 1e-24", "DD-r²SCAN": "under 1e-24", "HISS": "under 1e-24", "r²SCAN": "under 1e-24"}, "in_HSE06": {"coupling_eV_per_u½Å": 0.0055, "coupling_taken_at": "Zr_Hf–F_i(0)", "Sommerfeld_factor_at_300_K": 1.0}}, "hole_capture": {"reaction": "Zr_Hf–F_i(-1) + h⁺ → Zr_Hf–F_i(0)", "centre": "attractive", "energy_released_eV": {"HSE06": 1.21, "DD-r²SCAN": 1.69, "HISS": 1.73, "r²SCAN": 0.57}, "barrier_rests_on_an_extended_curve_in": "HSE06, DD-r²SCAN, HISS and r²SCAN", "barrier_on_the_curves_eV": {"HSE06": 0.01, "DD-r²SCAN": 0.01, "HISS": 0.0, "r²SCAN": 0.09}, "Marcus's_barrier_eV": {"HSE06": 0.02, "DD-r²SCAN": 0.0, "HISS": 0.0, "r²SCAN": 0.11}, "emitted_light_eV": {"DD-r²SCAN": 0.23, "HISS": 0.13}, "absorbed_light_that_frees_the_carrier_eV": {"HSE06": 2.88, "DD-r²SCAN": 3.42, "HISS": 3.52, "r²SCAN": 2.06}, "doubts_on_the_cross_section": "A value over 1.4e-14 cm² passes what s-wave scattering allows at 300 K, so it only shows that the capture is very fast.", "direct_multiphonon_cross_section_at_300_K_cm²": {"HSE06": 1.5e-13, "DD-r²SCAN": 1.6e-13, "HISS": 1.9e-13, "r²SCAN": 6.6e-15}, "its_range_among_the_hybrids_in_decades": 0.1, "in_HSE06": {"coupling_eV_per_u½Å": 0.019, "coupling_taken_at": "Zr_Hf–F_i(0)", "Sommerfeld_factor_at_300_K": 15.0, "coefficient_at_300_K_cm³_per_s": 1e-06, "cross_section_cm²": {"150 K": 3.4e-13, "450 K": 9.1e-14}, "its_activation_energy_near_300_K_eV": -0.03}}, "agreement_between_methods": {"the_level_lies": {"in the gap's lower half": "HSE06, DD-r²SCAN, HISS and r²SCAN"}, "the_lower_barrier_on_the_curves_is": {"the hole's": "HSE06, DD-r²SCAN, HISS and r²SCAN"}, "the_electron's_capture_is": {"inverted": "HSE06, DD-r²SCAN, HISS and r²SCAN"}, "the_hole's_capture_is": {"not inverted": "HSE06 and r²SCAN", "inverted": "DD-r²SCAN and HISS"}, "range_of_λ_among_the_hybrids_as_percent_of_its_mean": 10}, "atoms_in_HSE06": {"orbital_that_takes_the_carrier": "By Löwdin's projections at x = 0.5 and one k-point, which can make like atoms differ, it has 60% on O2 (mostly p), 16% on O11 (mostly p) and 8% on F1 (mostly p), and 5% on the half of the atoms that is furthest from the defect.", "bonds_and_near_distances_that_change_most_Å_from_0_to_-1": ["Hf2–F1 2.375 → 2.147", "O2–O11 2.24 → 2.46", "O2–Zr1 2.235 → 2.087", "Hf1–O2 2.209 → 2.061", "Hf1–O12 2.183 → 2.322", "O6–Zr1 2.258 → 2.353", "Hf3–O11 2.143 → 2.054"], "columns": "atom | place at x = 0, in Å from the defect's middle | move to x = 1, in Å | moments at x = 0 and 1, in μB | Bader charges likewise", "nearest_atoms": ["Zr1 | -1.09 -0.27 0.44 | 0.10 0.06 0.00 | 0.00 0.00 | 2.75 2.74", "F1 | 1.09 0.27 -0.44 | 0.05 -0.13 -0.22 | 0.10 0.00 | -0.77 -0.82", "O1 | -0.05 -1.91 -0.22 | -0.01 -0.02 0.01 | 0.00 0.00 | -1.34 -1.34", "O2 | 0.31 1.31 1.18 | 0.02 -0.05 -0.07 | 0.69 0.00 | -0.88 -1.33", "O3 | -0.32 -0.92 2.29 | 0.00 0.00 0.02 | 0.00 0.00 | -1.35 -1.35", "O4 | -2.66 -1.36 1.40 | 0.02 0.02 0.00 | 0.00 0.00 | -1.40 -1.41", "O5 | -1.73 1.23 -0.97 | 0.00 0.02 -0.01 | 0.00 0.00 | -1.41 -1.41", "Hf1 | 1.77 2.37 -0.08 | -0.08 -0.09 0.04 | 0.01 0.00 | 2.79 2.78", "O7 | -2.26 1.30 1.65 | -0.01 0.01 0.00 | 0.01 0.00 | -1.39 -1.40", "O8 | 1.15 1.94 -2.11 | 0.00 0.02 -0.01 | 0.00 0.00 | -1.35 -1.35", "Hf2 | 2.15 0.20 -2.56 | -0.01 -0.02 0.00 | 0.00 0.00 | 2.79 2.79", "O9 | 2.89 -1.32 -1.21 | 0.05 -0.03 -0.02 | 0.00 0.00 | -1.40 -1.39", "O10 | 3.39 1.25 -0.99 | 0.00 -0.01 0.01 | 0.00 0.00 | -1.40 -1.40", "O11 | 0.12 1.62 3.39 | -0.02 -0.03 0.15 | 0.16 0.00 | -1.27 -1.34", "O12 | 2.86 3.90 -1.20 | 0.01 0.01 -0.01 | 0.00 0.00 | -1.40 -1.40", "O13 | -0.27 0.84 5.96 | -0.02 0.01 0.07 | 0.01 0.00 | -1.36 -1.36", "Hf3 | 0.91 2.35 5.25 | -0.01 -0.01 0.03 | 0.01 0.00 | 2.77 2.76"]}, "curves_in_HSE06": {"columns": "x | Q in u½Å | the cell's energy in eV above its own minimum, of Zr_Hf–F_i(0) | of Zr_Hf–F_i(-1). Brackets mark a point that the curve leaves out, as one charge's electrons are changing their state there or before it, and a dash one that wasn't obtained.", "points": ["-1.06 | -3.45 | 1.410 | 5.665", "-0.70 | -2.29 | 0.608 | 3.920", "-0.35 | -1.14 | 0.146 | 2.485", "0.00 | 0.00 | 0.000 | 1.385", "0.25 | 0.82 | 0.073 | 0.788", "0.50 | 1.63 | 0.286 | 0.355", "0.75 | 2.45 | 0.624 | 0.090", "1.00 | 3.27 | (1.037) | 0.000", "1.31 | 4.29 | (1.221) | 0.147", "1.63 | 5.32 | – | 0.612", "1.94 | 6.34 | – | 1.415", "2.26 | 7.37 | – | 2.620"]}, "host_crystal": {"primitive_cell_Å": ["5.1136 0.0000 -0.0068", "0.0000 5.1816 0.0000", "-0.8647 0.0000 5.2237"], "supercell_matrix": [[-1, 2, -1], [1, 2, 1], [2, -1, -1]], "nearest_image_Å": 12.4, "means_over_directions_in_r²SCAN": {"optical_permittivity": 4.55, "static_permittivity": 17.6, "mean_longitudinal_optical_phonon_meV": 83}, "masses_of_one_band_and_valley_in_HSE06": {"electron": {"density_of_states": 1.6, "harmonic_mean": 1.3}, "hole": {"density_of_states": 3.1, "harmonic_mean": 2.7}}}, "notes_on_the_results": {"notes_with_values_in_HSE06_unless_they_name_another_method": ["This Zr_Hf–F_i(0) lies 0.07 eV above the lowest that was found at that charge, and so is metastable."]}, "run_times": ["HSE06 relaxation and search for lower electronic states in our DFT code, 4 runs (145 atoms): 29 to 56 s each on one H100.", "HSE06 in our DFT code: both charges' relaxations, the points of both curves, and the searches for lower electronic states (145 atoms): 228 s on one H100.", "HSE06 relaxation of the perfect supercell, and band edges in the primitive cell, in our DFT code (144 atoms): 19 s on one H200.", "HSE06 electron–phonon couplings with the band edges in our DFT code (145 atoms): 183 s on one H100.", "DD-r²SCAN in our DFT code: both charges' relaxations, the points of both curves, and the searches for lower electronic states (145 atoms): 358 s on one H100.", "DD-r²SCAN relaxation of the perfect supercell, and band edges in the primitive cell, in our DFT code (144 atoms): 26 s on one H200.", "HISS in our DFT code: both charges' relaxations, the points of both curves, and the searches for lower electronic states (145 atoms): 278 s on one H100.", "HISS relaxation of the perfect supercell, and band edges in the primitive cell, in our DFT code (144 atoms): 49 s on one H200.", "r²SCAN in our DFT code: both charges' relaxations, the points of both curves, and the searches for lower electronic states (145 atoms): 1,382 s on 32 vCPUs (Intel Xeon 6975P-C).", "r²SCAN relaxation of the perfect supercell, and band edges in the primitive cell, in our DFT code (144 atoms): 21 s on 32 vCPUs (AMD EPYC)."]}